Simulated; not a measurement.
{"formula": "Tl2InSn2Cl7", "space_group": "Imm2", "property": "Mössbauer parameters", "of": {"nucleus": "119Sn"}, "method": {"name": "r²SCAN+rVV10", "program": "dft", "known_error": "In our tests its isomer shifts missed 27 measured ones by 0.12 mm/s on average, and its splittings were typically a quarter off, and too large for tin(II)."}, "notes": ["The parameters are for atoms at rest. Velocities are for the γ ray of 23.87 keV. The splitting has the sign of eQVzz, for the excited level's tabulated quadrupole moment Q of −132 mb (Stone, IAEA, INDC(NDS)-0833, 2021).", "The isomer shift is against CaSnO₃ or SnO₂, from the density at the nucleus by a straight line that is fitted to the measured shifts of 27 sites. How well it ranks similar crystals hasn't been tested.", "Spin–orbit coupling is left out, which can move the gradients at and beside Tl, In and Sn. In our tests it moved some heavy elements' by next to nothing, and Bi's in Bi₂Se₃ by over half.", "The remaining notes are on the crystal's structure and ground state.", "Without spin–orbit coupling, the gap in r²SCAN+rVV10 of a halide of Tl or Pb is typically about 10% too narrow.", "With spin–orbit coupling a gap in r²SCAN+rVV10 is usually too narrow, so it needn't be nearer the real one than the gap without."], "structure": {"cell": {"a": 5.504, "b": 23.679, "c": 6.16}, "sites": [["Tl", "4d", 0, 0.2901, 0], ["In", "2a", 0, 0, 0.4812], ["Sn", "4d", 0, 0.3901, 0.5941], ["Cl", "2b", 0, 0.5, 0.7119], ["Cl", "4d", 0, 0.0999, 0.1345], ["Cl", "4d", 0, 0.2679, 0.476], ["Cl", "4d", 0, 0.4153, 0.2012]], "relaxed_in": "r²SCAN+rVV10", "starting_structure": "a calculated one from the Alexandria database"}, "values": {"sites": {"Sn": {"isomer_shift_mm_per_s": 3.79, "quadrupole_splitting_mm_per_s": 1.15, "Vzz_1e21_V_per_m2": -13.7, "asymmetry": 0.26, "Vzz_axis": "towards a neighbouring Cl"}}}, "ground_state": {"method": "r²SCAN+rVV10", "program": "dft", "energy_above_hull_meV_per_atom": 118, "magnetic_order": "none"}, "notes_on_the_results": {"notes": ["By Löwdin's projections, Sn's valence shell holds 1.81 s and 1.45 p electrons, of which the p orbital along the axis of Vzz holds 0.55 electrons, and the two across it 0.45 each on average. These counts move charge from anions to cations, so they compare only between sites with like neighbours, and to about 0.03 electron. In our tests an imbalance of under 0.2 electron followed the gradient poorly. In a few test crystals an s electron was worth about +3.6 mm/s of shift, and a p electron −0.4."]}, "run_times": {"this_property": ["r²SCAN+rVV10 single point with electric field gradients (12 atoms, 100 k-points): 58 s on 4 vCPUs (Intel Xeon).", "r²SCAN+rVV10 single point (12 atoms, 100 k-points): 75 s on 4 vCPUs (Intel Xeon).", "Together these used 8.9 vCPU-minutes."]}}